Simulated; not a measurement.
{"formula": "MgS2", "space_group": "Pa-3", "property": "effective masses", "method": {"name": "r²SCAN without spin–orbit coupling or phonons, as the bare bands' conductivity masses, averaged over each edge's carriers at 300 K", "program": "The DFT code and BoltzTraP2 26.3.1", "known_error": "In our tests against HSE06 with spin–orbit coupling, r²SCAN's mean masses were 8% off for the electrons of 12 semiconductors and 13% off for the holes of nine, which were mostly too light."}, "notes": ["The distance to the next band is the least at one k-point, among the states within 0.1 eV of the edge.", "Coordinates of k are in the reciprocal axes of the conventional cell.", "The remaining notes are on the crystal's structure and ground state.", "The gap in r²SCAN is typically 20 to 30% too narrow, by our tests."], "structure": {"cell": {"a": 6.108}, "sites": [["Mg", "4a", 0, 0, 0], ["S", "8c", 0.4011, 0.4011, 0.4011]], "relaxed_in": "r²SCAN", "starting_structure": "a calculated one from the Alexandria database"}, "values": {"electron_mass_mₑ": 0.88, "electron_density_of_states_mass_mₑ": 3.8, "effective_density_of_conduction_states_at_300_K_per_cm3": 1.9e+20, "conduction_bottom_at": "near k = (0.26, 0.26, 0.26)", "distance_to_the_next_conduction_band_eV": 0.15, "hole_mass_mₑ": 1.1, "hole_density_of_states_mass_mₑ": 4.2, "effective_density_of_valence_states_at_300_K_per_cm3": 2.2e+20, "valence_top_at": "Γ", "distance_to_the_next_valence_band_eV": 0.0}, "ground_state": {"method": "r²SCAN", "program": "dft", "energy_above_hull_meV_per_atom": 5, "magnetic_order": "none"}, "notes_on_the_results": {"notes": ["Two bands meet at the valence top."]}, "run_times": {"this_property": ["r²SCAN single point with band energies, 2 runs (12 atoms, 54 k-points): 6 s (bands at 2 k-points) and 9 s (bands at 22 k-points) on 4 vCPUs (AMD EPYC).", "r²SCAN single point with band energies, 5 runs (12 atoms, 54 k-points): from 7 s (bands at 135 k-points) to 12 s (bands at 320 k-points) on 16 vCPUs (AMD EPYC), summing to 48 s.", "BoltzTraP2, band interpolation and Boltzmann transport (12 atoms, 7 bands, 490 irreducible k-points): 20 s on 4 vCPUs (Intel Xeon).", "Together these used 15 vCPU-minutes."]}}